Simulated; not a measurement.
{"formula": "Fe2CoGe", "space_group": "F-43m", "property": "vacancy", "of": {"defect": "Ge vacancy", "ends_as": "Fe on Ge's site beside a vacancy of Fe", "charge": 0}, "method": {"name": "r²SCAN supercell, relaxed in a fixed cell", "program": "dft", "known_error": "In 25 pure metals the vacancy's energy was 0.3 eV from the measured one on average and up to 1.1 eV off; no alloy or metallic compound was checked, and of magnetic compounds only two oxides, whose O vacancies were 0.3 and 0.9 eV too high."}, "notes": ["It is in a ferromagnetic supercell of 64 atoms that repeats every 9.9 Å.", "In the compound the chemical potential of Ge is at most its element's, and wherever it is lower, the vacancy costs less by as much.", "The remaining notes are on the crystal's structure and ground state.", "r²SCAN puts the magnetic metals Cr, Fe and Co too low in energy beside many of their compounds, so one that has been made can seem unstable, most of all where that element is among its competing phases.", "r²SCAN can give a metal moments that are too large, or that the real one lacks, and can choose the wrong order."], "structure": {"cell": {"a": 5.692}, "sites": [["Fe", "4a", 0, 0, 0], ["Fe", "4c", 0.25, 0.25, 0.25], ["Co", "4b", 0.5, 0.5, 0.5], ["Ge", "4d", 0.75, 0.75, 0.75]], "relaxed_in": "r²SCAN", "starting_structure": "a calculated one from the Materials Cloud three-dimensional crystals database, as copied in the data set Massive Atomic Diversity"}, "values": {"formation_energy_with_its_atom_put_in_its_element_eV": 0.58, "the_same_with_no_atom_moved_eV": 2.88, "element_as": "Ge (space group Fd-3m)", "change_of_net_moment_muB": 3.2}, "ground_state": {"method": "r²SCAN", "program": "dft", "energy_above_hull_meV_per_atom": 47, "magnetic_order": "ferromagnetic"}, "notes_on_the_results": {"notes": ["Relaxing moves the nearest atoms: 10 Fe by 0.01 to 2.40 Å inwards; 4 Co by 0.01 Å inwards on average. One Fe atom moves into the empty site and leaves its own, so the defect is an antisite beside a vacancy of Fe. The distances that shorten by 0.4 Å or more, to under 3.6 Å, are 3 Fe–Fe from 4.02 to 2.45 Å, 3 Co–Fe from 2.85 to 2.44 Å, 1 Co–Fe from 4.93 to 2.53 Å and 3 Fe–Fe from 4.72 to 2.88 Å.", "A learned potential (PET-OMat) gave DFT its first guess. It also pushed the atoms around this vacancy to look for other minima, and the lowest that it reached in that way led DFT to the form that counts. Such a search can miss a still lower one. Also relaxed: the same site from the undistorted crystal, 1.71 eV higher (its largest move is Fe's 0.30 Å and its shortest new contact is Fe–Fe at 3.53 Å). That comparison is only on the relaxation's coarser k-points."]}, "run_times": {"this_property": ["The learned potential PET-OMat, relaxations of a supercell with a vacancy (63 atoms, 1 defect position): 30 s on 16 vCPUs (Intel Xeon).", "r²SCAN relaxation in a fixed cell, 3 runs (3×3×3 k-mesh, spin-polarised): from 1.7 min (63 atoms, 4 steps) to 2.8 min (63 atoms, 7 steps) on 16 vCPUs (AMD EPYC), summing to 6.6 min.", "r²SCAN single point, 2 runs (4 atoms, spin-polarised): 7 s (432 k-points) and 16 s (3,456 k-points) on 4 vCPUs (AMD EPYC).", "r²SCAN single point, 2 runs (63 atoms, spin-polarised): 95 s (3×3×3 k-mesh) and 7.9 min (6×6×6 k-mesh) on 16 vCPUs (AMD EPYC).", "Together these used 4.4 vCPU-hours.", "Its runs, timed or not, include those on the perfect crystal, but not any shared ones behind its element's energy."]}}